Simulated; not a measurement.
{"formula": "Sr4InP", "space_group": "C2/c", "property": "electric field gradients and quadrupole couplings", "method": {"name": "r²SCAN", "program": "dft", "known_error": "These runs use the DFT code's usual PAW data, as the ground state did."}, "notes": ["The gradients are for atoms at rest. Vzz is the tensor's principal value of largest size. A coupling is the size of eQVzz/h, for the isotope's tabulated quadrupole moment Q (Stone, IAEA, INDC(NDS)-0833, 2021). A site's number counts its element's sites in the structure's order.", "Spin–orbit coupling is left out, which can move the gradients at and beside In. In our tests it moved some heavy elements' by next to nothing, and Bi's in Bi₂Se₃ by over half.", "The gradients are those of the magnetic state, whose order, uneven filling of the orbitals or slight distortion can give a site a gradient or an asymmetry that the structure's symmetry forbids. Where it makes a site's atoms differ, the largest is given. An NQR line leaves out the hyperfine field of that order, which would split it."], "caution": "Some of these results are doubtful; see the notes after them.", "structure": {"cell": {"a": 9.018, "b": 13.798, "c": 7.593, "beta": 105.1}, "sites": [["Sr", "8f", 0.1019, 0.1589, 0.0247], ["Sr", "8f", 0.2075, 0.4268, 0.4437], ["In", "4e", 0, 0.6394, 0.25], ["P", "4e", 0, 0.0044, 0.25]], "relaxed_in": "r²SCAN", "starting_structure": "a calculated one from the Alexandria database"}, "values": {"sites": {"Sr1": {"Vzz_1e21_V_per_m2": 6.0, "asymmetry": 0.59, "isotope": "87Sr", "quadrupole_coupling_size_MHz": 44.2, "highest_NQR_line_MHz": 7.16}, "Sr2": {"Vzz_1e21_V_per_m2": 3.88, "asymmetry": 0.32, "isotope": "87Sr", "quadrupole_coupling_size_MHz": 28.6, "highest_NQR_line_MHz": 4.73}, "In": {"Vzz_1e21_V_per_m2": 10.1, "asymmetry": 0.45, "Vzz_axis": "at 62° to its shortest bond (to Sr)", "isotope": "115In", "quadrupole_coupling_size_MHz": 188, "highest_NQR_line_MHz": 30.8}, "P": {"Vzz_1e21_V_per_m2": -3.47, "asymmetry": 0.83}}}, "ground_state": {"method": "r²SCAN", "program": "dft", "energy_above_hull_meV_per_atom": 60, "magnetic_order": "ferrimagnetic", "kind_of_order_is_decided_in_this_method": false}, "notes_on_the_results": {"notes": ["At Sr1, Sr2 and P, a coarser mesh of k-points may change the gradient by up to a quarter, or by 0.04 × 10²¹ V/m² where it is small.", "Where the asymmetry is near 1, Vzz's sign and axis say little.", "The remaining notes are on the crystal's structure and ground state.", "The magnetic order is undecided, since the lowest states are too close to rank with confidence. DFT often gives a metal weak moments that the real one lacks, so this one's may not be real."]}, "run_times": {"this_property": ["r²SCAN single point with electric field gradients (12 atoms, 480 k-points, spin-polarised): 92 s on 16 vCPUs (Intel Xeon).", "r²SCAN single point with electric field gradients on a coarser k-mesh as a check (12 atoms, 216 k-points, spin-polarised): 92 s on 16 vCPUs (Intel Xeon).", "Together these used 49 vCPU-minutes."]}}